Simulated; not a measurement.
{"formula": "CdTe", "space_group": "F-43m", "property": "a dopant's or impurity's charge states, levels and formation energy", "of": {"defect": "W on Cd's site"}, "series": ["Guests on Cd's site in CdTe (F-43m)", "W on Cd's site in different crystals"], "results": {"r²SCAN+rVV10": {"method": {"name": "r²SCAN+rVV10 supercell at one k-point, searched from several starting structures in PBEsol, corrected for its size, and set against HSE06's band edges, with the energies of the states that are stable or nearly so from a larger supercell of 128 atoms at four k-points", "program": "VASP 6.6.1 for the supercells and the alignment of the band edges, and our DFT code for the host's permittivities, gap in HSE06 and competing phases, with our own scripts for the search, the relaxations and the size correction", "known_error": "As it's run here, against 33 measured levels of 4d and 5d metals on a site (21 in Si or Ge), this method was 0.18 eV off on average, or 14% of the gap (35% at worst), and mostly too high, where guessing mid-gap is 26% off. Any that it didn't find in the gap (5) count as at its edge. That passed our mark. The tests of the method as it's run here weren't blind: the calculation, and our rules for which values count, were refined after results on those cases had been seen, though nothing was fitted to them. Formation energies were checked only for 8 interstitial 3d metals in Si, and were 0.43 eV (16%) from measured ones on average, and mostly too low.", "formation_energies": "They are VASP's, all lowered by 0.03 eV, which is our DFT code's difference from it on single points at a charge of +2, each with its own elements. That is because VASP's PAW files here are lighter."}, "values": {"host_band_gap_in_HSE06_eV": 1.57, "stable_charges": [2, 1, 0], "transition_levels": [{"charges": "+2/+1", "above_valence_band_eV": 0.84, "below_conduction_band_eV": 0.73}, {"charges": "+1/0", "above_valence_band_eV": 1.31, "below_conduction_band_eV": 0.26}], "formation_energy_with_fermi_level_at_valence_band_top_eV": {"+4": 2.53, "+3": 2.04, "+2": 1.7, "+1": 2.54, "0": 3.86, "-1": 5.8}, "formation_energy_with_fermi_level_in_mid_gap_eV": 3.28, "growth_for_these_energies": {"favours_the_defect": "most", "chemical_potentials_from_elements_at_0_K_eV": {"W": 0.0, "Cd": -0.86}, "in_equilibrium_with": ["elemental W", "solid WTe₂ from the Materials Project"]}, "unpaired_electrons": {"+2": 2, "+1": 3, "0": 4}, "capture_of_a_carrier": {"check_of_the_relaxation_energy": {"method": "r²SCAN+rVV10 in VASP, on its own structures, corrected for each cell's size", "in_the_first_supercell_at_one_k_point_eV": 0.31, "in_128_atoms_with_four_k_points_eV": 0.3}, "charge_before": 1, "captures": "hole", "zero_phonon_line_eV": 0.84, "relaxation_energy_eV": 0.31, "mean_phonon_energy_meV": 16, "huang_rhys_factor": 20.0, "classical_barrier_to_nonradiative_capture_eV": 0.23, "emission_peak_if_radiative_eV": 0.53, "emission_width_at_300_K_eV": 0.3}}, "bader_charges": {"method": "Bader's partition of r²SCAN+rVV10's density in our DFT code, on VASP's structures and spins, in units of e. They are usually much smaller than formal charges.", "by_the_cell's_charge": {"+2": {"guest": 0.96, "atom_that_it_replaces": 0.61, "nearest_neighbours": [{"element": "Te", "count": 4, "mean_charge": -0.54, "in_the_perfect_crystal": -0.61}]}, "+1": {"guest": 0.86, "atom_that_it_replaces": 0.61, "nearest_neighbours": [{"element": "Te", "count": 4, "mean_charge": -0.58, "in_the_perfect_crystal": -0.61}]}, "0": {"guest": 0.69, "atom_that_it_replaces": 0.61, "nearest_neighbours": [{"element": "Te", "count": 4, "mean_charge": -0.61, "in_the_perfect_crystal": -0.61}]}}}, "second_code": {"method": "Our DFT code repeated the stable states in r²SCAN+rVV10 as single points on VASP's structures and spins, with its own PAW files and its own energies of the elements. It then searched each for a lower electronic state, with the spin free and the atoms held. The structures, the band edges, any change in a larger supercell and any hydrogen-like estimate are taken from the first calculation, so those aren't checked.", "levels_above_valence_band": {"(+2/+1)": {"VASP_eV": 0.84, "dft_eV": 0.84, "difference_as_percent_of_the_gap": 0.2}, "(+1/0)": {"VASP_eV": 1.31, "dft_eV": 1.32, "difference_as_percent_of_the_gap": 0.6}}, "formation_energy_from_the_elements_in_mid_gap": {"VASP_eV": 4.17, "dft_eV": 4.14, "difference_as_percent": -0.8}, "search_by_charge": {"+2": "It found no state more than 0.05 eV lower.", "+1": "It found no state more than 0.05 eV lower.", "0": "It found no state more than 0.05 eV lower."}}}, "HSE06": {"method": {"name": "HSE06 supercell at one k-point, with the atoms relaxed from where r²SCAN+rVV10 left them after a search in PBEsol, and corrected for its size, with r²SCAN+rVV10's changes of energy in a larger supercell of 128 atoms at four k-points", "program": "Our DFT code, after the semilocal runs in VASP 6.6.1, with our own scripts for the search, the relaxations and the size correction", "known_error": "As it's run here, against 33 measured levels of 4d and 5d metals on a site (21 in Si or Ge), this method was 0.12 eV off on average, or 10% of the gap (32% at worst), and mostly too high, where guessing mid-gap is 26% off. Any that it didn't find in the gap (6) count as at its edge. That passed our mark. The tests of the method as it's run here weren't blind: the calculation, and our rules for which values count, were refined after results on those cases had been seen, though nothing was fitted to them."}, "values": {"host_band_gap_eV": 1.58, "stable_charges": [2, 1, 0], "transition_levels": [{"charges": "+2/+1", "above_valence_band_eV": 0.72, "below_conduction_band_eV": 0.86}, {"charges": "+1/0", "above_valence_band_eV": 1.22, "below_conduction_band_eV": 0.35}], "capture_of_a_carrier": {"charge_before": 2, "captures": "electron", "zero_phonon_line_eV": 0.86, "relaxation_energy_eV": 0.29, "mean_phonon_energy_meV": 15, "huang_rhys_factor": 20.0, "classical_barrier_to_nonradiative_capture_eV": 0.27, "emission_peak_if_radiative_eV": 0.56, "emission_width_at_300_K_eV": 0.29}}}, "DD-RSH-CAM": {"method": {"name": "DD-RSH-CAM supercell at one k-point, with the atoms relaxed from where r²SCAN+rVV10 left them after a search in PBEsol, and corrected for its size, with r²SCAN+rVV10's changes of energy in a larger supercell of 128 atoms at four k-points", "program": "Our DFT code, after the semilocal runs in VASP 6.6.1, with our own scripts for the search, the relaxations and the size correction", "known_error": "As it's run here, against 31 measured levels of 4d and 5d metals on a site (21 in Si or Ge), this method was 0.17 eV off on average, or 13% of the gap (32% at worst), and mostly too high, where guessing mid-gap is 25% off. Any that it didn't find in the gap (6) count as at its edge. That passed our mark. It gave no value for 2 more. The tests of the method as it's run here weren't blind: the calculation, and our rules for which values count, were refined after results on those cases had been seen, though nothing was fitted to them."}, "values": {"host_band_gap_eV": 1.96, "stable_charges": [2, 1, 0], "transition_levels": [{"charges": "+2/+1", "above_valence_band_eV": 0.8, "below_conduction_band_eV": 1.17}, {"charges": "+1/0", "above_valence_band_eV": 1.35, "below_conduction_band_eV": 0.62}]}}}, "formation_energy_from_the_elements_in_mid_gap": {"about": "The guest comes from its element at 0 K, and any atom that it replaces returns to its own, so no compound limits their chemical potentials. The Fermi level is in the middle of HSE06's gap, and each method has its own lowest charge there. The elements have r²SCAN's structures and magnetic orders in each method, but for weak moments and moves worth under 0.05 eV, and any change that r²SCAN found in a larger supercell is added in each. Unless it's noted otherwise, the r²SCAN and rev-vdW-DF2 values are VASP's, shifted by our DFT code's difference from it on single points in r²SCAN. The HSE06 value comes from the same code and supercells as its levels, with no dispersion forces. The rev-vdW-DF2 value comes from single points in VASP on r²SCAN's structures and spins, at each charge within 0.5 eV of the lowest in r²SCAN. HSE06's and rev-vdW-DF2's formation energies haven't been checked against measurements. The charge in mid-gap is +2 in r²SCAN+rVV10, +1 in HSE06, +2 in rev-vdW-DF2. HSE06's value rests on elemental W, and a hybrid is poorly suited to a metal with partly filled d bands.", "r²SCAN+rVV10": {"program": "VASP, shifted towards our DFT code", "charge": 2, "energy_eV": 4.14}, "HSE06": {"program": "our DFT code", "charge": 1, "energy_eV": 4.16, "by_charge_with_fermi_level_at_valence_band_top_eV": {"+2": 2.65, "+1": 3.38, "0": 4.6}}, "rev-vdW-DF2": {"program": "VASP, shifted towards our DFT code", "charge": 2, "energy_eV": 4.11}, "agreement": {"on_the_sign": "they agree", "spread_eV": 0.05, "spread_as_percent_of_the_mean_size": 1}}, "explaining_quantities": {"about": "These are for the first supercell, and the charges that came out stable, except those whose energy is only an estimate. Each functional relaxes from the last one's structure, and stops once it's predicted to gain under 8 meV more (16 in r²SCAN, after its first step), so distances may be a few hundredths of an Å off its own minimum, or still the last one's. One k-point can split bonds that should be equal, by as much as 6% for a soft centre in a narrow gap, and so a splitting of that size doesn't show a real distortion. A guest's move off its site may be false too. Orbitals are Kohn–Sham ones at the supercell's one k-point, which misses the band edges, and count from that functional's own valence-band top with no correction for the cell's charge, so they aren't transition levels. The nearest atoms needn't all be bonded.", "host_band_edges_on_r²SCAN+rVV10's_structure_with_the_mean_potentials_aligned": {"r²SCAN+rVV10": {"valence_band_top_eV": 0.0, "conduction_band_bottom_eV": 1.17}, "HSE06": {"valence_band_top_eV": -0.25, "conduction_band_bottom_eV": 1.32}}, "host_static_permittivity_in_r²SCAN_principal_values": [10.4, 10.4, 10.4], "r²SCAN+rVV10": {"moments_and_shares": "within VASP's atomic spheres", "nearest_atoms_of_the_replaced_atom_Å": {"Te": [2.81, 2.82, 2.83, 2.83]}, "by_charge": {"+2": {"nearest_atoms_Å": {"Te": [2.64, 2.65, 2.65, 2.65]}, "guest_off_its_site_Å": 0.05, "largest_move_of_a_host_atom_Å": 0.21, "the_cell's_moment_μB": 2, "moment_on_the_guest_μB": 1.63, "highest_filled_orbital": {"eV": -0.12, "percent_on_the_guest": 31}, "lowest_empty_orbital": {"eV": 0.98, "percent_on_the_guest": 62}}, "+1": {"nearest_atoms_Å": {"Te": [2.69, 2.7, 2.7, 2.7]}, "guest_off_its_site_Å": 0.09, "largest_move_of_a_host_atom_Å": 0.18, "the_cell's_moment_μB": 3, "moment_on_the_guest_μB": 2.32, "highest_filled_orbital": {"eV": 0.62, "percent_on_the_guest": 63}, "lowest_empty_orbital": {"eV": 1.28, "percent_on_the_guest": 65}}, "0": {"nearest_atoms_Å": {"Te": [2.71, 2.71, 2.73, 2.73]}, "guest_off_its_site_Å": 0.01, "largest_move_of_a_host_atom_Å": 0.15, "the_cell's_moment_μB": 4, "moment_on_the_guest_μB": 2.89, "highest_filled_orbital": {"eV": 1.14, "percent_on_the_guest": 66}, "lowest_empty_orbital": {"eV": 1.58, "percent_on_the_guest": 68}}}}, "HSE06": {"moments_and_shares": "Hirshfeld's and Voronoi's, in our DFT code", "nearest_atoms_of_the_replaced_atom_Å": {"Te": [2.81, 2.82, 2.83, 2.83]}, "by_charge": {"+2": {"nearest_atoms_Å": {"Te": [2.63, 2.63, 2.63, 2.64]}, "guest_off_its_site_Å": 0.05, "largest_move_of_a_host_atom_Å": 0.22, "the_cell's_moment_μB": 2, "moment_on_the_guest_μB": 1.6, "highest_filled_orbital": {"eV": -0.17, "percent_on_the_guest": 14}, "lowest_empty_orbital": {"eV": 1.43, "percent_on_the_guest": 44}}, "+1": {"nearest_atoms_Å": {"Te": [2.69, 2.69, 2.69, 2.69]}, "guest_off_its_site_Å": 0.09, "largest_move_of_a_host_atom_Å": 0.2, "the_cell's_moment_μB": 3, "moment_on_the_guest_μB": 2.36, "highest_filled_orbital": {"eV": 0.51, "percent_on_the_guest": 44}, "lowest_empty_orbital": {"eV": 1.73, "percent_on_the_guest": 48}}, "0": {"nearest_atoms_Å": {"Te": [2.74, 2.73, 2.76, 2.76]}, "guest_off_its_site_Å": 0.03, "largest_move_of_a_host_atom_Å": 0.14, "the_cell's_moment_μB": 4, "moment_on_the_guest_μB": 3.09, "highest_filled_orbital": {"eV": 1.02, "percent_on_the_guest": 49}, "lowest_empty_orbital": {"eV": 2.11, "percent_on_the_guest": 54}}}}, "DD-RSH-CAM": {"moments_and_shares": "Hirshfeld's and Voronoi's, in our DFT code", "nearest_atoms_of_the_replaced_atom_Å": {"Te": [2.81, 2.82, 2.83, 2.83]}, "by_charge": {"+2": {"nearest_atoms_Å": {"Te": [2.62, 2.63, 2.63, 2.63]}, "guest_off_its_site_Å": 0.06, "largest_move_of_a_host_atom_Å": 0.23, "the_cell's_moment_μB": 2, "moment_on_the_guest_μB": 1.67, "highest_filled_orbital": {"eV": -0.21, "percent_on_the_guest": 4}, "lowest_empty_orbital": {"eV": 1.71, "percent_on_the_guest": 44}}, "+1": {"nearest_atoms_Å": {"Te": [2.69, 2.69, 2.69, 2.7]}, "guest_off_its_site_Å": 0.1, "largest_move_of_a_host_atom_Å": 0.2, "the_cell's_moment_μB": 3, "moment_on_the_guest_μB": 2.44, "highest_filled_orbital": {"eV": 0.4, "percent_on_the_guest": 40}, "lowest_empty_orbital": {"eV": 2.03, "percent_on_the_guest": 48}}, "0": {"nearest_atoms_Å": {"Te": [2.74, 2.74, 2.77, 2.77]}, "guest_off_its_site_Å": 0.02, "largest_move_of_a_host_atom_Å": 0.14, "the_cell's_moment_μB": 4, "moment_on_the_guest_μB": 3.18, "highest_filled_orbital": {"eV": 0.95, "percent_on_the_guest": 47}, "lowest_empty_orbital": {"eV": 2.45, "percent_on_the_guest": 54}}}}}, "structure": {"host": {"relaxed_in": "r²SCAN+rVV10", "relaxed_by": "our DFT code", "cell": {"a": 6.517}, "sites": [["Cd", "4a", 0, 0, 0], ["Te", "4c", 0.25, 0.25, 0.25]], "starting_structure": "a measured one from the Crystallography Open Database"}, "defect_in_r²SCAN+rVV10": {"supercell_vectors_Å": [[9.775, 0.0, -9.775], [0.0, 9.775, -9.775], [9.775, 9.775, 0.0]], "the_16_nearest_atoms_from_the_guest_by_charge_Å": {"+2": [["Te", 1.51, 1.56, 1.51], ["Te", -1.51, 1.57, -1.51], ["Te", -1.54, -1.5, 1.55], ["Te", 1.55, -1.5, -1.54], ["Cd", -3.29, -3.24, -0.05], ["Cd", -0.05, -3.24, -3.29], ["Cd", 3.3, -3.24, 0.07], ["Cd", 0.07, -3.24, 3.3], ["Cd", -3.28, 0.0, -3.28], ["Cd", -3.29, 0.12, 3.3], ["Cd", 3.3, 0.0, 3.3], ["Cd", 3.3, 0.12, -3.29], ["Cd", 0.08, 3.34, -3.29], ["Cd", -3.29, 3.34, 0.07], ["Cd", 3.3, 3.35, -0.06], ["Cd", -0.06, 3.35, 3.3]], "+1": [["Te", -1.63, 1.39, -1.63], ["Te", 1.61, 1.42, 1.62], ["Te", 1.5, -1.62, -1.55], ["Te", -1.54, -1.62, 1.5], ["Cd", -3.27, 3.17, 0.01], ["Cd", 3.26, 3.18, -0.03], ["Cd", 0.01, 3.18, -3.29], ["Cd", -0.03, 3.19, 3.28], ["Cd", 3.24, -0.06, -3.27], ["Cd", -3.26, -0.05, 3.25], ["Cd", 3.24, -3.33, 0.02], ["Cd", 0.01, -3.33, 3.25], ["Cd", -3.28, -3.34, -0.04], ["Cd", -0.04, -3.34, -3.28], ["Cd", 3.31, -0.13, 3.32], ["Cd", -3.33, -0.13, -3.34]], "0": [["Te", -1.52, -1.64, 1.53], ["Te", 1.52, -1.63, -1.53], ["Te", 1.57, 1.56, 1.59], ["Te", -1.58, 1.56, -1.59], ["Cd", 3.21, -0.02, -3.22], ["Cd", -3.22, -0.03, 3.21], ["Cd", -3.25, 0.0, -3.25], ["Cd", 3.24, 3.26, 0.01], ["Cd", -3.25, 3.25, -0.02], ["Cd", -0.01, 3.25, -3.25], ["Cd", 0.0, 3.26, 3.25], ["Cd", 3.25, 0.01, 3.25], ["Cd", -3.25, -3.27, -0.01], ["Cd", 3.25, -3.27, 0.01], ["Cd", 0.01, -3.27, 3.26], ["Cd", 0.0, -3.27, -3.26]]}}}, "notes": {"on all the methods": ["Charges from +4 to −2 were calculated, in a supercell of 54 atoms whose images lie 13.8 Å apart. There, at one mean-value k-point, away from Γ, VASP relaxed 57 defect structures with PBEsol, and then, with r²SCAN+rVV10, the best at each charge that the defect held. A relaxation stops, often at its first step in the second functional, once it is predicted to gain under 4 meV more in the first or 8 meV in the second (16 after its first step), and that gain is counted. One that runs out of steps may have up to 50 meV left. The size correction (after Kumagai and Oba) uses a static permittivity of 10.4. Of the structures in PBEsol, 28 began from random distortions, at charges of +3, +2, +1, 0 and −1. Where PBEsol left other forms near the best there, the lowest few were relaxed in r²SCAN+rVV10 too. That stage found no clearly lower state that is counted. Afterwards the best structure was relaxed again in r²SCAN+rVV10 with another net moment: 4 μB at 0, 5 μB at −1 and 4 μB at −2. Such starting structures were picked by the spins that a hybrid or a second code had found in a first pass, by close d orbitals, or by the next charge's new spin. That gave a lower state, in the first supercell by 0.21 eV at 0 (from 0 to 4 μB) and 0.26 eV at −1 (from 1 to 5 μB). With 4 μB at −2 it came to no usable end.", "Only the nearest neighbours are listed, so longer bonds may be left out.", "Every value leaves out spin–orbit coupling, which in r²SCAN+rVV10 narrows the host's gap by 0.26 eV (22%). It is strong in the 5d shell of W, so any level or spin that involves that shell is less sure.", "The host was relaxed with its symmetry kept. On a coarser k-mesh that both codes took, VASP's gap with the supercell's PAW files differs from our DFT code's in HSE06 by −0.092 eV (−5.8%), and in DD-RSH-CAM by −0.060 eV (−3.1%). The conduction-band bottom is set by our DFT code's gap, so depths below it from VASP's cells would change by as much against VASP's own.", "DD-RSH-CAM's share of exact exchange comes from the electronic permittivity in r²SCAN, and wasn't made self-consistent. Fitted to the screening in the random-phase approximation on r²SCAN's bands, its inverse range is 1.14 Å⁻¹.", "The search can still miss a lower structure. In 91 settled defects of a random sample, twelve further random starting structures at each charge that they held lowered the least energy at some Fermi level by over 0.1 eV in 11, in r²SCAN's first supercell. The median of those falls was 0.4 eV (17% of the gap), and the largest 1.9 eV. Counting unstable charges too, 27 of 424 states fell by over 0.1 eV. This record's values include no such further random structures.", "To scale any error here, 0.1 eV is 6.3% of this crystal's gap in HSE06. The tests and other runs of ours that the methods' notes cite mostly used earlier builds of the programs."], "on r²SCAN+rVV10": ["Unless it is said below, a deep level stays put while those edges move, so its depth changes by that edge's shift.", "With r²SCAN+rVV10, VASP also relaxed the states that are stable or nearly so in a larger supercell, of 128 atoms whose images lie 18.4 Å apart, and corrected them likewise. That changed their energies by −0.01 eV at +2, +0.12 eV at +1 and +0.10 eV at 0. In that cell they and the perfect crystal were last relaxed with four k-points in place of one, which by itself changed their energies by up to 0.06 eV. The results include those changes, while the structures and the relaxation that follows a capture are the first cell's. Any other charge takes the change of the nearest one that was repeated. Counting from the valence-band top, the first cell alone gave (+2/+1) at 0.71 eV; (+1/0) at 1.33 eV. A still larger cell might move (+2/+1) by up to as much again, either way.", "No negative state was found to be stable in the gap (though the crossing (0/−1) lies only 0.37 eV inside the conduction band).", "At a charge of +2, with two unpaired electrons and 88% of the atoms' spin on one W, it has 4 Te at 2.65 Å, where Cd had 4 Te at 2.82 Å. At a charge of +1, with three unpaired electrons and 88% of the atoms' spin on one W, it has 4 Te at 2.70 Å, where Cd had 4 Te at 2.82 Å. At a charge of 0, with four unpaired electrons and 87% of the atoms' spin on one W, it has 4 Te at 2.72 Å, where Cd had 4 Te at 2.82 Å.", "At a charge of +1 the defect can capture a hole from the valence-band top, which frees 0.84 eV. The atoms then move, by 4.2 amu^½ Å in mass-weighted distance, and give 0.31 eV to phonons, so the emission peaks at 0.53 eV. Of that relaxation, 0.08 eV is the correction for the cell's size, mostly for the ions' polarisation beyond it. The motion and its forces are only those within the cell. By the forces that set off that motion, the phonons' mean energy is 16 meV, and so the Huang–Rhys factor is 20. That makes the band 0.16 eV wide at half its height in the cold, and 0.30 eV at 300 K. The two states' parabolas cross 0.23 eV up, which is the classical barrier to capture without light. Any error in HSE06's gap passes into these energies. Stiff modes rule the phonons' mean energy, so the Huang–Rhys factor is a lower bound. This isn't the light of a transition within W's own d or f shells, which wasn't calculated. In our tests of an earlier version of this method in GaN, emission peaks were 0.15 to 0.9 eV too low, or 4 to 26% of its gap.", "Where W has a partly filled d or f shell, its levels are less sure, since r²SCAN misplaces such a shell.", "These numbers aren't settled, and are only for information. With the Fermi level at the valence-band top, the formation energy came out at 8.50 eV at a charge of −2.", "The size correction reaches 2.1 eV in the first supercell, so the energy at a charge of +4 is less sure.", "The chemical potentials rest on energies at 0 K in r²SCAN+rVV10, by our DFT code, of the elements, the host and any competing phases, each relaxed within its symmetry and searched for lower magnetic states in small cells. Those phases were picked from lists of known and predicted crystals by earlier calculations and learned potentials' estimates, so one may have been missed. Unmeasured cells that seem to be only the host with a little of the guest weren't counted."], "on HSE06": ["Our DFT code then relaxed the perfect cell and eleven of the defect's structures in HSE06, on the same lattice but without dispersion forces. The perfect cell's atoms hardly moved. The valence-band top is the perfect cell's highest level, moved by HSE06's step from its k-point to the true top, and the gap of 1.6 eV is HSE06's by our DFT code.", "At each structure's end our DFT code searched for a lower electronic state, with the net spin free. The atoms were held in that search, so it can miss a state that is lower only once they have moved. For the states that count it found none more than 0.03 eV lower.", "With r²SCAN+rVV10, VASP also relaxed the states that are stable or nearly so in a larger supercell, of 128 atoms whose images lie 18.4 Å apart, and corrected them likewise. That changed their energies by −0.01 eV at +2, +0.12 eV at +1 and +0.10 eV at 0. In that cell they and the perfect crystal were last relaxed with four k-points in place of one, which by itself changed their energies by up to 0.06 eV. HSE06 wasn't run in that cell, and its energies at those charges are given the same changes. A still larger cell might move a level by up to as much again, either way. Any other charge takes the change of the nearest one that was repeated.", "As the Fermi level rises through the gap, the defect's charge goes from +2 to +1, then 0. (+2/+1) lies 0.72 eV above the valence-band top and 0.86 eV below the conduction-band bottom. (+1/0) lies 1.22 eV above the valence-band top and 0.35 eV below the conduction-band bottom. No negative state was found to be stable in the gap (though the crossing (0/−1) lies only 0.38 eV inside the conduction band).", "Counting from the valence-band top, the study from r²SCAN+rVV10's energies, in the same gap, has (+2/+1) at 0.84 eV; (+1/0) at 1.31 eV.", "At a charge of +2, with two unpaired electrons and 79% of the atoms' spin on one W, it has 4 Te at 2.63 Å, where Cd had 4 Te at 2.82 Å. At a charge of +1, with three unpaired electrons and 79% of the atoms' spin on one W, it has 4 Te at 2.69 Å, where Cd had 4 Te at 2.82 Å. At a charge of 0, with four unpaired electrons and 77% of the atoms' spin on one W, it has 4 Te at 2.75 Å, where Cd had 4 Te at 2.82 Å.", "The defect's own relaxation in HSE06 gained 0.02 eV at +4, 0.01 eV at +3, 0.00 eV at +2, 0.01 eV at +1, 0.01 eV at 0, 0.01 eV at −1 and 0.00 eV at −2.", "At a charge of +2 the defect can capture an electron from the conduction-band bottom, which frees 0.86 eV. The atoms then move, by 4.7 amu^½ Å in mass-weighted distance, and give 0.29 eV to phonons, so the emission peaks at 0.56 eV. Of that relaxation, 0.04 eV is the correction for the cell's size, mostly for the ions' polarisation beyond it. The motion and its forces are only those within the cell. By the forces that set off that motion, the phonons' mean energy is 15 meV, and so the Huang–Rhys factor is 20. That makes the band 0.15 eV wide at half its height in the cold, and 0.29 eV at 300 K. The two states' parabolas cross 0.27 eV up, which is the classical barrier to capture without light. Any error in HSE06's gap passes into these energies. Stiff modes rule the phonons' mean energy, so the Huang–Rhys factor is a lower bound. This isn't the light of a transition within W's own d or f shells, which wasn't calculated. This hybrid's light, as it's calculated here, wasn't checked against measurement. This capture's relaxation rests on one k-point in the first supercell, and has no usable check on more. ", "Where W has a partly filled d or f shell, its levels are less sure, since its starting structures and spins come from semilocal functionals, and a hybrid too can misplace such a shell."], "on DD-RSH-CAM": ["Our DFT code then relaxed the perfect cell and eleven of the defect's structures in DD-RSH-CAM, on the same lattice but without dispersion forces. The perfect cell's atoms hardly moved. The valence-band top is the perfect cell's highest level, moved by DD-RSH-CAM's step from its k-point to the true top, and the gap of 2.0 eV is DD-RSH-CAM's by our DFT code. DD-RSH-CAM's share of exact exchange falls from 100% at short range to 13% at long range, which is the inverse of the crystal's electronic permittivity, and is half way between at 0.4 Å.", "At each structure's end our DFT code searched for a lower electronic state, with the net spin free. The atoms were held in that search, so it can miss a state that is lower only once they have moved. At a charge of −2 it found a state 0.08 eV lower, with a net moment of 4.0 μB, which isn't counted, since a carrier is in a band or a wide orbital there, which gains too much by exchange with itself in so small a cell.", "With r²SCAN+rVV10, VASP also relaxed the states that are stable or nearly so in a larger supercell, of 128 atoms whose images lie 18.4 Å apart, and corrected them likewise. That changed their energies by −0.01 eV at +2, +0.12 eV at +1 and +0.10 eV at 0. In that cell they and the perfect crystal were last relaxed with four k-points in place of one, which by itself changed their energies by up to 0.06 eV. DD-RSH-CAM wasn't run in that cell, and its energies at those charges are given the same changes. A still larger cell might move a level by up to as much again, either way. Any other charge takes the change of the nearest one that was repeated.", "No negative state was found to be stable in the gap (though the crossing (0/−1) lies only 0.16 eV inside the conduction band).", "Counting from the valence-band top, the study from r²SCAN+rVV10's energies, in HSE06's gap of 1.6 eV, has (+2/+1) at 0.84 eV; (+1/0) at 1.31 eV. That puts (+2/+1) 0.74 eV and (+1/0) 0.26 eV below HSE06's conduction-band bottom.", "At a charge of +2, with two unpaired electrons and 83% of the atoms' spin on one W, it has 4 Te at 2.63 Å, where Cd had 4 Te at 2.82 Å. At a charge of +1, with three unpaired electrons and 81% of the atoms' spin on one W, it has 4 Te at 2.69 Å, where Cd had 4 Te at 2.82 Å. At a charge of 0, with four unpaired electrons and 79% of the atoms' spin on one W, it has 4 Te at 2.74 to 2.77 Å, where Cd had 4 Te at 2.82 Å.", "The defect's own relaxation in DD-RSH-CAM gained 0.02 eV at +4, 0.01 eV at +3, 0.00 eV at +2, 0.01 eV at +1, 0.01 eV at 0, 0.01 eV at −1 and 0.01 eV at −2.", "The atoms then move, by 5.0 amu^½ Å in mass-weighted distance, and give 0.33 eV to phonons, so the emission peaks at 0.84 eV. Of that relaxation, 0.04 eV is the correction for the cell's size, mostly for the ions' polarisation beyond it. The motion and its forces are only those within the cell. By the forces that set off that motion, the phonons' mean energy is 15 meV, and so the Huang–Rhys factor is 22. That makes the band 0.17 eV wide at half its height in the cold, and 0.31 eV at 300 K. The two states' parabolas cross 0.52 eV up, which is the classical barrier to capture without light. Any error in DD-RSH-CAM's gap passes into these energies. Stiff modes rule the phonons' mean energy, so the Huang–Rhys factor is a lower bound. This isn't the light of a transition within W's own d or f shells, which wasn't calculated. This hybrid's light, as it's calculated here, wasn't checked against measurement. This capture's relaxation rests on one k-point in the first supercell, and has no usable check on more. ", "Where W has a partly filled d or f shell, its levels are less sure, since its starting structures and spins come from semilocal functionals, and a hybrid too can misplace such a shell."]}, "run_times": ["HSE06 single point, with a search for lower states, in our DFT code (54 atoms): 19 s on one H200.", "HSE06 relaxation, with a search for lower states, in our DFT code (54 atoms): 15 s on one H200.", "HSE06 band edges of the host in our DFT code (2 atoms): 6 s on 16 vCPUs (AMD EPYC).", "HSE06 relaxation, with a search for lower states, in our DFT code, 12 runs (54 atoms): 735 to 4,422 s each on 8 vCPUs (AMD EPYC, Intel Xeon).", "DD-RSH-CAM single point, with a search for lower states, in our DFT code (54 atoms): 28 s on one H200.", "DD-RSH-CAM relaxation, with a search for lower states, in our DFT code (54 atoms): 22 s on one H200.", "DD-RSH-CAM band edges of the host in our DFT code (2 atoms): 7 s on 16 vCPUs (AMD EPYC).", "DD-RSH-CAM relaxation, with a search for lower states, in our DFT code, 12 runs (54 atoms): 1,059 to 11,810 s each on 8 vCPUs (AMD EPYC, Intel Xeon).", "HSE06 single point, with a search for lower states, in our DFT code (54 atoms): 1,833 s on 8 vCPUs (Intel Xeon).", "DD-RSH-CAM single point, with a search for lower states, in our DFT code (54 atoms): 4,439 s on 8 vCPUs (Intel Xeon).", "HSE06 single point of a reference in our DFT code, 2 runs (1 to 2 atoms): 14 to 24 s each on 8 vCPUs (AMD EPYC).", "r²SCAN+rVV10 single point, with a search for lower states, in our DFT code, 4 runs (54 atoms): 55 to 966 s each on 8 vCPUs (AMD EPYC, Intel Xeon).", "r²SCAN+rVV10 single point of a reference in our DFT code, 2 runs (1 to 2 atoms): 4 to 9 s each on 8 vCPUs (AMD EPYC, Intel Xeon)."]}